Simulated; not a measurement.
{"formula": "Cd4MnS5", "space_group": "R3m", "property": "refractive index and optical absorption", "method": {"name": "r²SCAN+rVV10 by independent particles, moved to HSE06's gap, without excitons, local fields, phonons or spin–orbit coupling", "program": "dft", "known_error": "We have no test on magnets, and in our tests on 54 other crystals with direct gaps over 1.2 eV, it missed the refractive index measured below the gap by 3% on average."}, "notes": ["In a magnet one shift for all transitions is crude, and those within an ion's own shell, which colour many such crystals, are missing. Its magnetic order, with its orbitals, has less symmetry than the given structure, and so adds to any difference between polarisations. Domains, or warmth, would average that part out.", "The onsets share the error of HSE06's gap. In our tests on eight chalcogenides of divalent manganese, HSE06 missed the measured gap by 0.3 eV on average, and was about 1 eV too narrow in the one oxide.", "The remaining notes are on the crystal's structure and ground state.", "Without a U, the gap in r²SCAN+rVV10 of a compound with moments on an open d shell can be several times too narrow.", "r²SCAN+rVV10 can choose the wrong magnetic order, or give one to a crystal that really has none."], "caution": "Some of these results are doubtful; see the notes after them.", "values": {"refractive_index_at_long_wavelengths": 2.28, "electronic_permittivity": 5.19, "refractive_index_at_589_nm": 2.43, "refractive_index_at_589_nm_by_polarisation": {"across c": 2.42, "along c": 2.45}, "birefringence_at_long_wavelengths": 0.014, "birefringence_at_589_nm": 0.027, "abbe_number": null, "onset_of_direct_absorption_at_1_per_μm_eV": 2.43, "onset_above_band_gap_eV": 0.12, "onset_of_direct_absorption_at_10_per_μm_eV": 3.66, "direct_absorption_at_589_nm_per_μm": 0, "efficiency_of_an_ideal_solar_cell_0.5_μm_thick_by_direct_absorption_percent": 13.7}, "structure": {"cell": {"a": 4.093, "c": 50.169}, "sites": [["Cd", "3a", 0, 0, 0], ["Cd", "3a", 0, 0, 0.1972], ["Cd", "3a", 0, 0, 0.4013], ["Cd", "3a", 0, 0, 0.5987], ["Mn", "3a", 0, 0, 0.8003], ["S", "3a", 0, 0, 0.1466], ["S", "3a", 0, 0, 0.3509], ["S", "3a", 0, 0, 0.5482], ["S", "3a", 0, 0, 0.7524], ["S", "3a", 0, 0, 0.9496]], "relaxed_in": "r²SCAN+rVV10", "starting_structure": "a calculated one from the Materials Project"}, "ground_state": {"method": "r²SCAN+rVV10", "program": "dft", "energy_above_hull_meV_per_atom": 13, "magnetic_order": "antiferromagnetic"}, "notes_on_the_results": {"notes": ["Every transition is moved up by 0.77 eV, which makes the least direct gap 2.32 eV, as in HSE06. That is also its band gap.", "The transition across r²SCAN+rVV10's least direct gap is allowed: its Kane energy 2|p|²/m is 1.65 eV, as a mean over polarisations (0.04 across c and 4.9 along c).", "Some polarisation reaches 1 per μm at 2.34 eV, and at 2.50 eV all of them do, a spread of 0.17 eV. By axis, it is first reached at 2.49 eV across c and 2.34 eV along c.", "Up to 9 eV, the mean ε₂, smoothed by 0.1 eV, has peaks of 5.5 at 5.4 eV and 7.8 at 7.2 eV.", "The mean index rises by 0.1797 from 656 to 486 nm, for an Abbe number of 8.0, which doesn't count, since the crystal absorbs at or near those wavelengths.", "Sunlight (AM1.5G) offers 8.7 mA/cm² above the band gap of 2.32 eV, of which a film 500 nm thick on a mirror, with no reflection at its front, absorbs 7.4. With only the radiative loss of a perfect absorber with that gap, a film's efficiency would be 13.7%.", "The order of its spins splits polarisations that the given structure makes alike, so the spread of the onsets is unsure, and the birefringence may owe something to that order.", "The remaining notes are on the crystal's structure and ground state.", "Another structure of this formula, one from the Materials Project in space group Cm, lies 6 meV per atom below the crystal.", "A non-collinear magnetic order, of which none was calculated, is likely to be lower.", "In its magnetic order, a distortion shifts atoms by up to 0.01 Å, which is averaged out in the structure that is given."]}, "run_times": {"this_property": ["HSE06 single point with band energies (40 atoms, 9 k-points, bands at 2 k-points, spin-polarised): 3.3 min on 32 vCPUs (Intel Xeon).", "r²SCAN+rVV10 single point with independent-particle optics (40 atoms, 128 k-points, 447 bands, k·p interpolation between the k-points, spin-polarised): 8.1 min on 32 vCPUs (Intel Xeon).", "r²SCAN+rVV10 single point with independent-particle optics (40 atoms, 128 k-points, 1 k-point for the optics, 88 empty bands, spin-polarised): 6.6 min on 16 vCPUs (Intel Xeon).", "Together these used 7.8 vCPU-hours."]}}